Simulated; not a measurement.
{"formula": "Rb2Np3RuO12", "space_group": "R-3m", "property": "relaxed structure and formation energy", "method": {"name": "r²SCAN", "program": "dft", "known_error": "On compounds of Pa to Cm in our tests, with or without rVV10, it missed over 50 measured formation enthalpies by 0.07 to 0.08 eV per atom and 147 volumes by 2.2% on average."}, "notes": ["A learned potential took the relaxation's first steps, and DFT finished it. No distortion of lower symmetry was looked for, except any that an order of spins or orbitals brings, so the crystal may be unstable against one.", "The values with spin–orbit coupling rest on a further run, with no atom moved and the spins started along c. All the others leave it out. With Pa to Cm we haven't tested the coupling's effect on the formation energy against measurement, and it can differ much between functionals and between programs.", "The hull is built from a list of measured and predicted phases of these elements, in the same method. Most of those were relaxed by a learned potential and then loosely by DFT, which in a few left the potential's cell as it was.", "In our tests the cohesive energies of 22 transition metals missed by 0.4 eV per atom on average, and a compound carries its elements' errors in proportion.", "In our tests the cohesive energies of Th to Cm missed by up to 1 eV per atom.", "A label such as O1 counts that element's sites, in the structure's order.", "The formation energy is relative to bcc Rb, α-Np, hcp Ru and O₂ molecules.", "Our list of phases has no other structure of this formula, so none was compared.", "A partly filled 5f shell has several states in r²SCAN, and a calculation can end in one that is up to 0.1 eV per atom above the lowest, with another gap and another ranking of the magnetic orders.", "The moments on neptunium are the spins alone, without the orbital moment, which opposes the spin and is usually as large or larger. The real moments on neptunium, and their order, may be quite different, or they may vanish.", "Neptunium has no stable isotope, so this crystal is radioactive.", "Without a U, r²SCAN can turn an insulating oxide or halide with moments into a metal.", "The magnetic orders were compared without spin–orbit coupling, which is strong on Ru, and can change which is lowest.", "r²SCAN can give a metal moments that are too large, or that the real one lacks, and can choose the wrong order."], "caution": "Some of these results are doubtful; see the notes after them.", "structure": {"cell": {"a": 7.778, "c": 17.869}, "sites": [["Rb", "6c", 0, 0, 0.3682], ["Np", "9d", 0.5, 0, 0.5], ["Ru", "3a", 0, 0, 0], ["O", "18h", 0.1207, 0.8793, 0.9392], ["O", "18h", 0.1279, 0.8721, 0.1952]], "relaxed_in": "r²SCAN", "before_relaxation": {"source": "a calculated one from the Alexandria database", "space_group": "R-3m", "cell": {"a": 7.838, "c": 18.067}, "sites": [["Rb", "6c", 0, 0, 0.3713], ["Np", "9d", 0.5, 0, 0.5], ["Ru", "3a", 0, 0, 0], ["O", "18h", 0.1207, 0.8793, 0.9384], ["O", "18h", 0.1281, 0.8719, 0.1945]]}}, "values": {"formation_energy_eV_per_atom": -2.564, "energy_above_hull_meV_per_atom": 55, "cohesive_energy_eV_per_atom": 5.62, "band_gap_eV": 0.0, "states_at_fermi_level_per_eV_per_atom": 0.08, "unenhanced_sommerfeld_coefficient_mJ_per_K2_per_mol_of_atoms": 0.2, "density_g_per_cm3": 6.25, "volume_Å3_per_atom": 17.34, "magnetic_order": "ferrimagnetic", "kind_of_order_is_decided_in_this_method": false, "net_moment_μB_per_formula_unit": 3.0, "formation_energy_with_spin_orbit_eV_per_atom": -2.613, "band_gap_with_spin_orbit_eV": 0.0, "states_at_fermi_level_with_spin_orbit_per_eV_per_atom": 0.11, "dimensions_of_bonding": 3, "is_polar": false, "nearest_neighbours_Å": {"Ru–O": 1.96, "Np–O": 1.99, "Rb–O": 3.33}, "neighbours": {"Rb": "9 O (3 at 3.33, 3 at 3.34 and 3 at 3.54 Å) [9 more O at 3.97 to 3.98 Å]", "Np": "6 O (2 at 1.99 and 4 at 2.10 Å) [NpO₆ octahedron]", "Ru": "6 O at 1.96 Å [RuO₆ octahedron]", "O1": "1 Ru at 1.96 Å, 1 Np at 1.99 Å and 1 Rb at 3.34 Å", "O2": "2 Np at 2.10 Å (136° apart) and 2 Rb at 3.33 and 3.54 Å"}, "shortest_distances_of_other_pairs_Å": {"Np–Ru": 3.73, "Np–Np": 3.89}, "lowest_mixture_of_other_formulas": [{"formula": "Rb2Np2O7", "space_group": "Imma", "share_of_atoms": 0.611, "formation_energy_eV_per_atom": -2.879, "structure_is_by_analogy": true}, {"formula": "NpO3", "space_group": "I4/mcm", "share_of_atoms": 0.222, "formation_energy_eV_per_atom": -2.971, "structure_is_by_analogy": true}, {"formula": "RuO2", "space_group": "P4_2/mnm", "share_of_atoms": 0.167, "formation_energy_eV_per_atom": -1.193, "structure_is_from": "the Materials Project"}], "energy_above_that_mixture_meV_per_atom": 55}, "notes_on_the_results": {"notes": ["The states at the Fermi level are averaged over about 0.1 eV. Its bands overlap so little that this average may be what gives it most of them, so they and the Sommerfeld coefficient are only rough.", "Through its 6 O, Np shares corners with 4 Np (Np–O–Np 136°) and 2 Ru. Through its 6 O, Ru shares corners with 6 Np. That count leaves out Rb.", "The magnetic order is undecided, since the lowest states are too close to rank with confidence.", "In its magnetic order, a distortion strains the crystal by up to 0.2% and shifts atoms by up to 0.03 Å, which is averaged out in the structure that is given. Before that averaging, 2/3 of Np has 6 O (2 at 2.01, 2 at 2.08 and 2 at 2.10 Å) and 1/3 has 6 O (2 at 1.96 and 4 at 2.12 Å); Ru has 6 O (4 at 1.95 and 2 at 1.98 Å).", "It has no gap, as the valence and conduction bands overlap, by at least 0.04 eV. r²SCAN puts the filled 5f levels of neptunium too high and the empty ones too low, which can close a gap, and then makes its magnetic order unreliable.", "With spin–orbit coupling it has no gap, as the valence and conduction bands, of both spins together, overlap by at least 0.06 eV. Without it there is none, as they overlap by at least 0.04 eV. The two overlaps come from different k-points, so a change in them needn't all be the coupling's."]}, "run_times": {"relaxation_and_ground_state": ["The learned potential PET-OMat, first guess at the structure, which DFT may not use (18 atoms): 11 s on 4 vCPUs (AMD EPYC).", "r²SCAN single point, 4 runs (18 atoms): from 30 s (4×4×4 k-mesh, light settings) to 48 s (4×4×4 k-mesh, spin-polarised, light settings) on 4 vCPUs (Intel Xeon), summing to 2.8 min.", "r²SCAN single point, 20 runs (spin-polarised): from 17 s (18 atoms, 4×4×4 k-mesh, light settings) to 5.5 min (36 atoms, 200 k-points) on 16 vCPUs, summing to 27 min.", "r²SCAN relaxation, 4 runs (spin-polarised): from 84 s (18 atoms, 5×5×5 k-mesh, 5 steps) to 7.7 min (36 atoms, 32 k-points, 6 steps) on 16 vCPUs (Intel Xeon), summing to 18 min.", "r²SCAN single point with band energies, 3 runs (18 atoms, 400 k-points, spin-polarised): from 97 s (bands at 11 k-points) to 4.4 min (bands at 239 k-points) on 16 vCPUs, summing to 9.5 min.", "r²SCAN single point with density of states (18 atoms, 60 k-points, 480-point k-mesh for the density of states, spin-polarised): 53 s on 16 vCPUs (Intel Xeon).", "r²SCAN+SOC single point with density of states (18 atoms, 60 k-points, 480-point k-mesh for the density of states): 7.5 min on 16 vCPUs (Intel Xeon).", "r²SCAN+SOC single point with band energies (18 atoms, 60 k-points, bands at 14 k-points): 4.3 min on 16 vCPUs (Intel Xeon).", "Together these used 18 vCPU-hours."]}}